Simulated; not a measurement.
{"formula": "YFeGa2", "space_group": "Cmmm", "property": "electric field gradients and quadrupole couplings", "method": {"name": "r²SCAN", "program": "dft", "known_error": "In our tests on 74 crystals, none a known magnet or with a U, 83 quadrupole couplings lay typically 10% from the measured ones, but small ones can be far off, and in four salts with nearly degenerate d orbitals Fe's Mössbauer splittings were mostly 1.6 to 3 times too large."}, "notes": ["The gradients are for atoms at rest. Vzz is the tensor's principal value of largest size. A coupling is the size of eQVzz/h, for the isotope's tabulated quadrupole moment Q (Stone, IAEA, INDC(NDS)-0833, 2021). A site's number counts its element's sites in the structure's order.", "The gradients are those of the magnetic state, whose order, uneven filling of the orbitals or slight distortion can give a site a gradient or an asymmetry that the structure's symmetry forbids. Where it makes a site's atoms differ, the largest is given. An NQR line leaves out the hyperfine field of that order, which would split it.", "The remaining notes are on the crystal's structure and ground state.", "r²SCAN puts the magnetic metals Cr, Fe and Co too low in energy beside many of their compounds, so one that has been made can seem unstable, most of all where that element is among its competing phases.", "r²SCAN can give a metal moments that are too large, or that the real one lacks, and can choose the wrong order."], "caution": "Some of these results are doubtful; see the notes after them.", "structure": {"cell": {"a": 4.116, "b": 17.557, "c": 4.138}, "sites": [["Y", "4i", 0, 0.3545, 0], ["Fe", "4j", 0, 0.0738, 0.5], ["Ga", "2a", 0, 0, 0], ["Ga", "2c", 0.5, 0, 0.5], ["Ga", "4j", 0, 0.2109, 0.5]], "relaxed_in": "r²SCAN", "starting_structure": "a calculated one from the Open Quantum Materials Database"}, "values": {"sites": {"Y": {"Vzz_1e21_V_per_m2": 3.56, "asymmetry": 0.19}, "Fe": {"Vzz_1e21_V_per_m2": 1.67, "asymmetry": 0.68}, "Ga1": {"Vzz_1e21_V_per_m2": 13.0, "asymmetry": 0.34, "Vzz_axis": "along a", "isotope": "69Ga", "quadrupole_coupling_size_MHz": 53.7, "highest_NQR_line_MHz": 27.4}, "Ga2": {"Vzz_1e21_V_per_m2": 12.3, "asymmetry": 0.23, "Vzz_axis": "along c", "isotope": "69Ga", "quadrupole_coupling_size_MHz": 51.0, "highest_NQR_line_MHz": 25.7}, "Ga3": {"Vzz_1e21_V_per_m2": -4.4, "asymmetry": 0.67, "Vzz_axis": "along b (towards a neighbouring Fe)", "isotope": "69Ga", "quadrupole_coupling_size_MHz": 18.2, "highest_NQR_line_MHz": 9.74}}}, "ground_state": {"method": "r²SCAN", "program": "dft", "energy_above_hull_meV_per_atom": 142, "magnetic_order": "antiferromagnetic"}, "notes_on_the_results": {"notes": ["By Löwdin's projections, Ga1's p orbital along the axis of Vzz holds 0.65 electrons, and the two across it 0.93 each on average; Ga2's p orbital along the axis of Vzz holds 0.66 electrons, and the two across it 0.92 each on average; Ga3's p orbital along the axis of Vzz holds 0.91 electrons, and the two across it 0.84 each on average. These counts move charge from anions to cations, so they compare only between sites with like neighbours, and to about 0.03 electron. In our tests such counts followed large changes of a gradient, but not always those of about 10%.", "At Y and Fe, a coarser mesh of k-points may change the gradient by up to a quarter, or by 0.04 × 10²¹ V/m² where it is small."]}, "run_times": {"this_property": ["r²SCAN single point with electric field gradients, 2 runs (16 atoms, spin-polarised): 76 s (288 k-points) and 2.3 min (624 k-points) on 16 vCPUs (Intel Xeon).", "r²SCAN single point (16 atoms, 288 k-points, spin-polarised): 2.1 min on 16 vCPUs (Intel Xeon).", "Together these used 91 vCPU-minutes."]}}